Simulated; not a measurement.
{"formula": "AuRu(PO4)2", "space_group": "P-1", "property": "band gap", "method": {"name": "HSE06, without phonons or spin–orbit coupling", "program": "dft", "known_error": "In our one test on a magnet of a 4d or 5d metal HSE06's gap was about 2 eV wider than the measured one, and in 44 magnetic insulators of 3d metals it missed by 0.7 eV on average."}, "notes": ["Whether the gap is direct is judged in the zone of the magnetic cell, which is twice as large as the crystal's primitive cell and folds its bands.", "Spin–orbit coupling, which is left out, may change this gap.", "The remaining notes are on the crystal's structure and ground state.", "The magnetic orders were compared without spin–orbit coupling, which is strong on Ru, and can change which is lowest.", "r²SCAN can choose the wrong magnetic order, or give one to a crystal that really has none."], "caution": "Some of these results are doubtful; see the notes after them.", "structure": {"cell": {"a": 4.694, "b": 4.998, "c": 7.328, "alpha": 81.32, "beta": 87, "gamma": 64.5}, "sites": [["Au", "1a", 0, 0, 0], ["Ru", "1b", 0, 0, 0.5], ["P", "2i", 0.3524, 0.3135, 0.712], ["O", "2i", 0.2253, 0.2243, 0.5542], ["O", "2i", 0.2278, 0.2586, 0.9016], ["O", "2i", 0.2771, 0.8756, 0.2825], ["O", "2i", 0.2886, 0.6448, 0.6674]], "relaxed_in": "r²SCAN", "starting_structure": "a calculated one from the Alexandria database"}, "values": {"band_gap_eV": 1.82, "gap_type": "indirect", "least_direct_gap_eV": 1.99, "band_gap_with_spin_orbit_eV": null}, "ground_state": {"method": "r²SCAN", "program": "dft", "energy_above_hull_meV_per_atom": 60, "band_gap_eV": 0.43, "band_gap_with_spin_orbit_eV": 0.39, "magnetic_order": "antiferromagnetic"}, "notes_on_the_results": {"notes": ["HSE06 can hold up moments and open a false gap in a compound of a 4d or 5d metal that is really a metal, as many ruthenates and molybdates are.", "HSE06 with spin–orbit coupling isn't set up here for magnets. The change that the coupling makes in r²SCAN would leave a gap of 1.78 eV, but what it does to this partly filled shell there needn't hold in HSE06.", "The remaining notes are on the crystal's structure and ground state.", "The crystal's relaxation began in space group C2/m with 12 atoms in the primitive cell, and didn't keep that symmetry.", "Against the structure on which the magnetic orders were first compared, the lowest one's relaxation strains the crystal by up to 7.1% and shifts atoms by up to 0.40 Å."]}, "run_times": {"this_property": ["HSE06 single point with band energies (24 atoms, 30 k-points, bands at 8 k-points, spin-polarised): 85 s on 16 vCPUs (AMD EPYC)."]}}